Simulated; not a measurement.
{"formula": "RbCo(SeO4)2", "space_group": "P-1", "property": "refractive index and optical absorption", "method": {"name": "r²SCAN+U by independent particles, moved to HSE06's gap, without excitons, local fields, phonons or spin–orbit coupling", "program": "dft", "known_error": "We have no test on magnets, and in our tests on 54 other crystals with direct gaps over 1.2 eV, it missed the refractive index measured below the gap by 3% on average."}, "notes": ["In a magnet one shift for all transitions is crude, and those within an ion's own shell, which colour many such crystals, are missing.", "The onsets share the error of HSE06's gap. In our tests on 44 magnetic insulators of 3d metals, HSE06 missed the measured gap, mostly an edge of absorption, by 0.7 eV on average, and was usually too wide.", "Coordinates of k are in the reciprocal axes of the conventional cell.", "The remaining notes are on the crystal's structure and ground state.", "The crystal's structure is within 0.1 Å of space group P-3.", "In our tests on oxides, the gap in r²SCAN with a U missed measured ones by 0.5 eV on average, and was about as often too wide as too narrow.", "r²SCAN+U can choose the wrong magnetic order, or give one to a crystal that really has none.", "With a U, an order of the d orbitals can distort a crystal far more than it really does."], "caution": "The crystal's structure or ground state is in some doubt; see the notes after the results.", "values": {"refractive_index_at_long_wavelengths": 1.82, "electronic_permittivity": 3.31, "refractive_index_at_589_nm": 1.9, "refractive_index_at_589_nm_by_polarisation": {"at 32° from c": 1.86, "at 42° from b": 1.88, "at 22° from a": 1.95}, "birefringence_at_long_wavelengths": 0.051, "birefringence_at_589_nm": 0.082, "abbe_number": 10, "onset_of_direct_absorption_at_1_per_μm_eV": 2.95, "onset_above_band_gap_eV": 0.13, "onset_of_direct_absorption_at_10_per_μm_eV": 3.24, "direct_absorption_at_589_nm_per_μm": 0, "efficiency_of_an_ideal_solar_cell_0.5_μm_thick_by_direct_absorption_percent": 5.0}, "structure": {"cell": {"a": 4.937, "b": 4.974, "c": 8.61, "alpha": 89.78, "beta": 89.77, "gamma": 60.33}, "sites": [["Rb", "1a", 0, 0, 0], ["Co", "1b", 0, 0, 0.5], ["Se", "2i", 0.3341, 0.3357, 0.6999], ["O", "2i", 0.0359, 0.3006, 0.6381], ["O", "2i", 0.3073, 0.6627, 0.6367], ["O", "2i", 0.3312, 0.9638, 0.3597], ["O", "2i", 0.3333, 0.3358, 0.8879]], "relaxed_in": "r²SCAN+U (U = 2.3 eV on Co)", "starting_structure": "a calculated one, made by putting other elements into a structure from the Materials Project or the Crystallography Open Database and relaxing it with the learned potential PET-OMat"}, "ground_state": {"method": "r²SCAN+U", "program": "dft", "energy_above_hull_meV_per_atom": 13, "magnetic_order": "ferromagnetic", "kind_of_order_is_decided_in_this_method": false}, "notes_on_the_results": {"notes": ["Every transition is moved up by 1.25 eV, which makes the least direct gap 2.91 eV, as in HSE06. The band gap in HSE06 is 2.82 eV, and without a phonon or the flip of a spin nothing is absorbed between the two.", "The transition across r²SCAN+U's least direct gap, at a point near k = (0.44, 0.37, −0.29), is forbidden or nearly so: its Kane energy 2|p|²/m is under 0.01 eV. No transition at that point up to 3.0 eV higher has a mean Kane energy of 1 eV.", "Some polarisation reaches 1 per μm at 2.93 eV, and at 3.11 eV all of them do, a spread of 0.18 eV. The first polarisation lies at 40° from a and the last at 49° from b, 71° apart.", "Up to 10 eV, the mean ε₂, smoothed by 0.1 eV, has peaks of 2.4 at 3.5 eV, 1.6 at 4.3 eV, 1.5 at 5.4 eV and 2.1 at 7.5 eV.", "Sunlight (AM1.5G) offers 3.0 mA/cm² above the band gap of 2.82 eV, of which a film 500 nm thick on a mirror, with no reflection at its front, absorbs 2.2 by direct transitions. With only the radiative loss of a perfect absorber with that gap, a film's efficiency would be 5.0%.", "The remaining notes are on the crystal's structure and ground state.", "The crystal's relaxation began in space group P-3 with 12 atoms in the primitive cell, and didn't keep that symmetry.", "The magnetic order is undecided, since the lowest states are too close to rank with confidence.", "The gap depends on the order: in r²SCAN+U and on the same k-points, another state, with opposed spins and no net moment, has a gap that is 0.05 eV wider."]}, "run_times": {"this_property": ["HSE06 single point with band energies (12 atoms, 60 k-points, bands at 10 k-points, spin-polarised): 2.0 min on 16 vCPUs (Intel Xeon).", "r²SCAN+U single point with independent-particle optics (12 atoms, 256 k-points, 99 bands, k·p interpolation between the k-points, spin-polarised): 1.7 min on 16 vCPUs (Intel Xeon).", "r²SCAN+U single point with independent-particle optics (12 atoms, 256 k-points, 1 k-point for the optics, 24 empty bands, spin-polarised): 2.4 min on 16 vCPUs (Intel Xeon).", "Together these used 97 vCPU-minutes."]}}